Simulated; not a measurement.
{"material": "amorphous HfAl₂O₅", "defect": "Cd in place of Hf", "method": "These results are calculated by density functional theory, in the hybrid HSE06 unless a key names another functional. The film is modelled by 6 periodic cells, with no surface, which were chosen from 8 for a low energy and a wide gap. First the learned potential PET-MAD-S 1.6 quenched them from the melt at about 70 K/ps, with springs to keep hot anions from pairing. r²SCAN then aged each by keeping whichever of over 100 local disturbances lowered it, and r²SCAN+rVV10 relaxed it to zero stress. Plain r²SCAN then relaxed its atoms once more. Each site is a random Hf atom of a cell. The film only relaxes about the defect, and isn't melted or annealed with it, so an impurity that was there during growth may be bonded otherwise. Our plane-wave PAW DFT code relaxed each charge at fixed volume and spin, first in r²SCAN (500 eV) from distorted starts and from the neighbouring charges' structures, and then in HSE06 (450 eV) from the best of those, at the k-point (¼, ¼, ¼), with Γ too for the band edges. Spin–orbit coupling and zero-point motion are left out. Charged cells have Kumagai and Oba's correction, and vertical levels that of Gake et al., both in our own code, with the film's dielectric constants from perturbation theory in r²SCAN, at Γ in one to three of its cells.", "known_error": "In our tests, mostly on vacancies, H and main-group guests in oxides and nitrides, a site's thermodynamic level in HSE06 moved by 0.05 eV in VASP at the same structures (root mean square), by 0.2 in a cell four times as large, and by 0.2 with 60% more starts, which moved a mean of six sites by 0.1. Most hardly moved, and a few by 1 eV or more. Those starts moved HSE06's vertical levels by 0.4 eV, and formation energies in both HSE06 and r²SCAN by 0.2, apart from two sites in Si₃N₄. Where we compared them, HSE06's gaps of such cells lay from about 1.5 eV under measured ones (SiO₂ and AlN) to about 1 over (Nb₂O₅), so whether a level near an edge is in a real film's gap isn't settled.", "check_against_measurements": "In HSE06, eleven vertical levels in amorphous oxides were 0.9 eV from measured absorption, photoemission and detrapping energies (root mean square), which misses our bar of 0.6, though an absorption also has the attraction that these leave out. The error in a change was 1.2 eV, against 2.1 for predicting none. HSE06's thermodynamic levels in two silicate glasses failed against redox potentials in melts: under 80% of pairs were in order, and changes were worse than predicting none. A melt compensates each charge and these cells don't, and the errors follow the defect's charge, by about 1 eV for each unit.", "definitions": "A level is the Fermi level at which two relaxed charges are equal in energy, whatever barrier lies between them. A vertical level keeps the atoms of its first charge, and has no attraction between electron and hole. Each method's edges are its own highest filled and lowest empty levels of the same cell with nothing added. They can be tail states, and they and the film's own traps can lie on the miscoordinated atoms that a fast quench leaves. U is the level at which a charge gains an electron less that at which it loses one. It is given only at sites where every carrier is on or beside the defect, and the spin on the Cd changes in both steps with no bond between anions made or broken, so its mean needn't be the difference of the mean levels. A carrier counts as spread if under about half of it lies in a sphere of 15 atoms' volume. So small a cell can't hold a shallow, hydrogen-like state. A state with no unpaired electron is spin-restricted. Each method has its own state of each charge, which is the lowest that it found, except that one with a spread carrier has to be 0.7 eV lower to count, and one with a carrier trapped elsewhere 0.5 eV. Charges that weren't tried can be lower, as the film itself can trap further carriers. A bond is any contact within 0.45 Å of the covalent radii's sum that no third atom bridges at over 80°. Formation energies have the Fermi level at the method's own valence edge, and exchange atoms with hcp Cd and hcp Hf. They leave out what the glass itself gained, where undoing the defect shows a gain. If the Cd held all the change, its formal valence would be the charge plus 4. An atom's spin or share is that in its Voronoi cell.", "charges_tried": ["0", "−1", "−2"], "site": "2 of 6", "place_angstrom": [9.47, 9.7, 1.72], "bonds_of_the_Hf_that_was_there_in_r2scan": "O at 1.98, O at 1.98, O at 2.03, O at 2.08, O at 2.23, O at 2.27 Å", "the_host_cells_atoms_by_number_of_bonds_in_r2scan": {"Al": {"4": 13, "5": 8, "6": 7}, "Hf": {"6": 6, "7": 7, "8": 1}, "O": {"2": 2, "3": 49, "4": 19}}, "structure_before_relaxing_made_from_the_r2scan_host": {"lattice_angstrom": [[10.732, -0.236, -0.228], [-0.23, 10.615, 0.02], [-0.227, 0.023, 10.949]], "positions_angstrom": {"Al1": [4.7, 9.43, 9.65], "Al2": [2.92, 1.14, 8.83], "Al3": [5.49, 3.4, 0.52], "Al4": [5.31, 6.59, 3.25], "Al5": [2.24, 4.52, 8.93], "Al6": [5.73, 9.26, 7.14], "Al7": [6.22, 8.2, 0.74], "Al8": [2.58, 7.55, 4.81], "Al9": [5.25, 9.54, 4.17], "Al10": [9.05, 7.23, 0.06], "Al11": [7.95, 2.32, 3.15], "Al12": [4.5, 2.11, 3.25], "Al13": [7.86, 7.38, 3.32], "Al14": [5.04, 6.18, 6.59], "Al15": [5.91, 1.43, 9.15], "Al16": [9.43, 2.27, 7.7], "Al17": [-0.6, 1.37, 5.15], "Al18": [4.65, 0.27, 1.13], "Al19": [2.67, 4.89, 3.55], "Al20": [5.08, 3.78, 8.22], "Al21": [10.55, 3.86, 3.59], "Al22": [0.62, 2.43, 10.45], "Al23": [8.09, 4.91, 1.52], "Al24": [1.06, 1.83, 2.57], "Al25": [8.66, 4.99, 9.36], "Al26": [5.43, 4.01, 4.84], "Al27": [6.66, 6.83, 8.88], "Al28": [0.74, 5.28, 6.14], "Hf29": [8.53, -0.19, 9.1], "Hf30": [0.55, 10.45, 7.16], "Hf31": [2.9, 3.01, 6.3], "Hf32": [6.69, 1.67, 5.87], "Hf33": [3.79, 6.57, 0.07], "Hf34": [2.6, 7.97, 8.03], "Hf35": [10.46, 7.96, 4.89], "Hf36": [1.23, 9.52, 10.48], "Hf37": [2.37, 10.08, 3.18], "Hf38": [0.43, 5.35, 0.76], "Hf39": [8.85, 2.06, 0.38], "Hf40": [9.8, 7.6, 8.19], "Hf41": [8.47, 5.2, 6.17], "O42": [7.37, 1.32, 10.04], "O43": [5.61, 3.12, 9.79], "O44": [8.56, 1.0, 2.12], "O45": [9.34, 3.96, -0.15], "O46": [6.26, 10.12, 8.63], "O47": [1.96, 6.53, 0.77], "O48": [9.52, 6.05, 1.44], "O49": [4.96, 7.33, 1.59], "O50": [9.13, 8.64, 3.42], "O51": [10.24, 9.81, 8.72], "O52": [1.07, 6.51, 4.94], "O53": [5.51, 7.72, 10.0], "O54": [2.69, 1.59, 3.19], "O55": [4.2, 3.96, 3.42], "O56": [10.38, 6.22, 6.79], "O57": [1.9, 4.11, 4.96], "O58": [4.45, 4.78, 0.48], "O59": [4.18, 9.16, 7.9], "O60": [0.35, -0.11, 5.1], "O61": [10.02, 4.21, 5.24], "O62": [8.95, 3.92, 7.9], "O63": [4.89, 0.15, 2.99], "O64": [1.16, 4.1, 10.24], "O65": [5.64, 5.45, 8.22], "O66": [8.44, 1.53, 4.71], "O67": [5.61, 9.82, 0.44], "O68": [3.46, 6.46, 3.61], "O69": [-0.24, 8.7, 0.62], "O70": [7.01, 5.95, 2.56], "O71": [1.09, 4.65, 2.64], "O72": [3.33, 3.12, 8.55], "O73": [2.4, 1.25, 7.08], "O74": [1.44, 8.68, 6.45], "O75": [8.18, 8.29, 9.41], "O76": [8.15, 6.2, 7.97], "O77": [7.16, 3.35, 1.19], "O78": [6.3, 2.51, 3.73], "O79": [7.91, 8.2, 1.21], "O80": [7.03, 3.76, 5.82], "O81": [9.57, 8.8, 6.56], "O82": [0.73, 0.12, 2.37], "O83": [0.29, 2.5, 1.15], "O84": [4.73, 2.02, 1.36], "O85": [9.45, 0.06, -0.01], "O86": [5.92, 10.25, 5.67], "O87": [3.42, 6.95, 6.39], "O88": [2.99, 6.09, 9.05], "O89": [5.65, 2.14, 7.56], "O90": [9.93, 6.18, 9.88], "O91": [-0.16, 1.77, 6.82], "O92": [1.49, 4.33, 7.38], "O93": [4.53, 2.18, 5.2], "O94": [6.24, 8.18, 3.67], "O95": [9.89, 1.83, 9.33], "O96": [4.4, 0.63, 9.7], "O97": [8.98, 3.76, 2.75], "O98": [2.82, 10.04, 1.22], "O99": [1.99, 10.06, 8.61], "O100": [8.11, 1.12, 7.39], "O101": [6.15, 7.59, 7.14], "O102": [7.46, 5.95, 10.43], "O103": [1.76, 1.18, 10.21], "O104": [3.13, 8.56, 10.18], "O105": [1.31, 8.53, 3.74], "O106": [0.9, 7.92, 9.18], "O107": [0.13, 2.37, 3.92], "O108": [3.63, 9.02, 4.52], "O109": [5.69, 5.81, 4.9], "O110": [8.69, 6.62, 4.74], "O111": [4.43, 4.34, 6.48], "Cd112": [9.47, 9.7, 1.72]}}, "gap_in_hse06_ev": 5.89, "gap_in_r2scan_ev": 4.81, "levels": [{"charges": "0/−1", "above_valence_edge_in_hse06_ev": 2.29, "below_conduction_edge_in_hse06_ev": 3.59, "above_valence_edge_in_r2scan_ev": 1.25, "notes_on_hse06": ["Here the spin changes on the atoms beside the Cd, and hardly on the Cd itself."]}, {"charges": "−1/−2", "above_valence_edge_in_hse06_ev": 1.64, "below_conduction_edge_in_hse06_ev": 4.25, "above_valence_edge_in_r2scan_ev": 0.87, "notes_on_hse06": ["Here the spin changes on the atoms beside the Cd, and hardly on the Cd itself."]}, {"charges": "0/−2", "above_valence_edge_in_hse06_ev": 1.96, "below_conduction_edge_in_hse06_ev": 3.92, "above_valence_edge_in_r2scan_ev": 1.06}], "vertical_levels": [{"from_charge": "−1", "to_charge": "0", "above_valence_edge_in_hse06_ev": 0.08, "below_conduction_edge_in_hse06_ev": 5.81}, {"from_charge": "−1", "to_charge": "−2", "above_valence_edge_in_hse06_ev": 3.21, "below_conduction_edge_in_hse06_ev": 2.68}, {"from_charge": "−2", "to_charge": "−1", "above_valence_edge_in_hse06_ev": 0.45, "below_conduction_edge_in_hse06_ev": 5.43}], "states_in_hse06": [{"charge": "0", "unpaired_electrons": 0, "carriers": "on or beside the defect", "lowest_of_the_charges_tried_at_fermi_levels": "below 1.96 eV", "formation_energy_in_r2scan_ev": 9.93, "bonds_of_the_added_Cd": "O at 2.05, O at 2.17, O at 2.20, O at 2.22, O at 2.36 Å", "new_bonds_between_anions": ["O69–O85 at 1.45 Å"], "other_minima": [{"uncorrected_energy_over_this_in_hse06_ev": 1.4, "unpaired_electrons": 2}], "unpaired_electrons_tried_in_either_method": [0, 2], "starts": {"HSE06": 3, "r²SCAN": 15}, "largest_force_ev_per_angstrom": 0.022, "relaxed_positions_of_atoms_that_moved_over_0.15_angstrom": {"Al11": [7.98, 2.44, 3.26], "Al13": [7.74, 7.38, 3.61], "Al15": [6.06, 1.32, 9.17], "Al23": [8.1, 5.04, 1.74], "Hf36": [1.29, 9.65, 10.4], "Hf39": [8.77, 2.27, 0.38], "O42": [7.46, 1.03, 10.27], "O43": [5.87, 3.05, 9.77], "O44": [8.41, 1.28, 2.04], "O45": [9.47, 4.02, -0.22], "O50": [9.0, 8.57, 3.61], "O56": [10.44, 6.13, 6.9], "O58": [4.44, 4.75, 0.28], "O69": [-0.39, 8.9, 0.24], "O77": [7.22, 3.59, 1.14], "O85": [9.93, -0.65, -0.04], "O95": [9.8, 1.72, 9.46], "O97": [8.99, 3.89, 2.88], "O110": [8.68, 6.53, 4.87], "Cd112": [9.11, 9.94, 2.09]}}, {"charge": "−1", "unpaired_electrons": 1, "carriers": "on or beside the defect", "formation_energy_in_r2scan_ev": 11.18, "correction_included_in_hse06_ev": 0.26, "bonds_of_the_added_Cd": "O at 2.04, O at 2.11, O at 2.18, O at 2.27, O at 2.41 Å", "atoms_with_most_spin": [{"atom": "O69", "spin": 0.85, "from_the_added_atom_angstrom": 2.6, "bonds": "Al at 1.98, Hf at 2.20 Å"}], "unpaired_electrons_tried_in_either_method": [1], "starts": {"HSE06": 3, "r²SCAN": 10}, "largest_force_ev_per_angstrom": 0.037, "relaxed_positions_of_atoms_that_moved_over_0.15_angstrom": {"O44": [8.35, 1.19, 2.07], "O50": [9.05, 8.6, 3.59], "O69": [-0.21, 8.63, 0.44], "O79": [7.83, 8.05, 1.27], "O82": [0.86, 0.1, 2.26], "Cd112": [9.27, 9.85, 1.99]}}, {"charge": "−2", "unpaired_electrons": 0, "lowest_of_the_charges_tried_at_fermi_levels": "above 1.96 eV", "formation_energy_in_r2scan_ev": 12.05, "correction_included_in_hse06_ev": 0.75, "bonds_of_the_added_Cd": "O at 2.06, O at 2.10, O at 2.15, O at 2.38, O at 2.42, O at 2.50 Å", "unpaired_electrons_tried_in_either_method": [0], "starts": {"HSE06": 2, "r²SCAN": 8}, "largest_force_ev_per_angstrom": 0.031, "relaxed_positions_of_atoms_that_moved_over_0.15_angstrom": {"O44": [8.31, 1.16, 2.08], "O69": [-0.14, 8.61, 0.42], "O79": [7.86, 8.05, 1.27], "O82": [0.89, 0.14, 2.27], "Cd112": [9.39, 9.76, 1.88]}}]}